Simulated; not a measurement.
{"formula": "InGeTe3", "space_group": "R-3", "property": "point defect", "of": {"defect": "Br on Te's site"}, "method": {"name": "HSE06 supercell at one k-point, with the atoms held where r²SCAN+rVV10 left them after a search in PBEsol, and corrected for its size", "program": "VASP 6.6.1, with our DFT code for the band gap and the permittivities, and pydefect 0.10.1 for the correction", "known_error": "Twenty donors' levels were 0.13 eV from measured ones on average, but the eight deeper than 0.1 eV were 0.3 off and the worst 1.2."}, "notes": ["Charges from +1 to −1 were calculated, in a supercell of 50 atoms whose images lie 10.9 Å apart. There, at one mean-value k-point, away from Γ, VASP relaxed twelve defect structures with PBEsol, and then, with r²SCAN+rVV10, the best at each charge that the defect held. A relaxation stops, often at its first step in the second functional, once it is predicted to gain under 4 meV more in the first or 8 meV in the second, and that gain is counted. One that runs out of steps may have up to 50 meV left. The size correction (after Kumagai and Oba) uses a static permittivity of 10 to 22 by axis.", "Only the nearest neighbours are listed, so longer bonds may be left out.", "The remaining notes are on the crystal's structure and ground state.", "Without spin–orbit coupling, a narrow gap in r²SCAN+rVV10 of a compound of Sb, Te, Hg or Tl can be too wide as well as too narrow.", "With spin–orbit coupling a gap in r²SCAN+rVV10 is usually too narrow, so it needn't be nearer the real one than the gap without."], "caution": "Some of these results are doubtful; see the notes after them.", "structure": {"cell": {"a": 7.144, "c": 21.591}, "sites": [["In", "6c", 0, 0, 0.1664], ["Ge", "6c", 0, 0, 0.4442], ["Te", "18f", 0.0012, 0.348, 0.4119]], "relaxed_in": "r²SCAN+rVV10", "starting_structure": "a calculated one from the Open Quantum Materials Database"}, "values": {"host_band_gap_eV": 1.15, "stable_charges": [1, -1], "further_charges_may_be_stable": true, "transition_levels": [{"charges": "+1/-1", "above_valence_band_eV": 1.06, "below_conduction_band_eV": 0.09}]}, "ground_state": {"method": "r²SCAN+rVV10", "program": "our DFT code", "energy_above_hull_meV_per_atom": 0, "magnetic_order": "none"}, "notes_on_the_results": {"notes": ["VASP then ran HSE06 on three of the defect's structures and on the perfect cell, with the atoms held. Those are the states that were stable in r²SCAN or might become so, and the hybrid hasn't tested any other charge. The valence-band top is the perfect cell's highest level, moved by r²SCAN's step from its k-point to the true top, and the gap of 1.1 eV is HSE06's by our DFT code. These values leave out spin–orbit coupling, which narrows the ground state's gap by 0.16 eV.", "As the Fermi level rises through the gap, the defect's charge goes from +1 to −1. (+1/−1) lies 1.06 eV above the valence-band top and 0.09 eV below the conduction-band bottom. It takes more than one electron at once, but there the charge 0 lies 0.08 eV higher by a hydrogen-like estimate, so near that a negative U isn't shown.", "Counting from the valence-band top, the study from r²SCAN+rVV10's energies, in the same gap, has (+1/−1) at 1.01 eV.", "At a charge of +1, it has 1 Ge at 2.43 Å, where Te had 1 Ge at 2.58 Å and 2 In at 3.01 Å (of which 2 In are now 3.33 to 3.38 Å away), and lies 0.3 Å off the site. At a charge of −1, it has 2 In at 2.85 to 2.94 Å and 1 Ge at 2.91 Å, where Te had 1 Ge at 2.58 Å and 2 In at 3.01 Å, and lies 0.5 Å off the site, and 2 Ge atoms have moved 0.8 to 1.0 Å off their sites.", "The level (+1/−1) lies so near the conduction-band bottom that the charge −1 may not be stable."]}, "run_times": {"this_property": ["Our DFT code, r²SCAN single point, 2 runs (10 atoms): 7 s (50 k-points) and 13 s (128 k-points) on 4 vCPUs (AMD EPYC).", "Our DFT code, r²SCAN single point with band energies, 2 runs (10 atoms, 81 k-points): 7 s (bands at 60 k-points) and 8 s (bands at 88 k-points) on 16 vCPUs (AMD EPYC).", "Our DFT code, r²SCAN single point with band energies, 5 runs (10 atoms): from 10 s (81 k-points, bands at 7 k-points) to 23 s (81 k-points, bands at 19 k-points) on 4 vCPUs, summing to 69 s.", "Our DFT code, HSE06 single point with band energies (10 atoms, 4×4×4 k-mesh, bands at 3 k-points): 1.7 min on 16 vCPUs (AMD EPYC).", "Our DFT code, r²SCAN DFPT Γ-point phonons, permittivity and Born charges with their ground state (10 atoms, 81 k-points, 9×9×9 k-mesh for the density and further k-points of its own for the field's response): 2.8 min on 16 vCPUs (AMD EPYC).", "pydefect, finite-size charge corrections, 13 runs: 2 to 3 s each on 4 vCPUs (AMD EPYC), summing to 28 s.", "Its runs, timed or not, include those on the perfect crystal, and the semilocal search for the defect's structures."]}}